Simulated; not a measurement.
{"formula": "FeRhIrGa", "space_group": "F-43m", "property": "magnetocrystalline anisotropy and orbital moments", "method": {"name": "r²SCAN with spin–orbit coupling, by second variation with a local stand-in for r²SCAN's exchange–correlation kernel in the spins' response", "program": "dft", "known_error": "We haven't tested its orbital moments against measurements."}, "notes": ["Orbital moments are means over a site's atoms, within atomic spheres, in second variation, and positive where parallel to the atom's spin.", "The finest k-mesh has 729 points, with 43 empty bands and a smearing of 0.1 eV.", "The remaining notes are on the crystal's structure and ground state.", "r²SCAN puts the magnetic metals Cr, Fe and Co too low in energy beside many of their compounds, so one that has been made can seem unstable, most of all where that element is among its competing phases.", "r²SCAN can give a metal moments that are too large, or that the real one lacks, and can choose the wrong order."], "structure": {"cell": {"a": 6.009}, "sites": [["Fe", "4a", 0, 0, 0], ["Rh", "4c", 0.25, 0.25, 0.25], ["Ir", "4d", 0.75, 0.75, 0.75], ["Ga", "4b", 0.5, 0.5, 0.5]], "relaxed_in": "r²SCAN", "starting_structure": "a calculated one from the Alexandria database"}, "values": {"anisotropy_constant_MJ_per_m3": null, "spin_magnetisation_T": 0.99, "orbital_moments_μB": {"spins along a": {"Fe": 0.063, "Rh": 0.012, "Ir": 0.062}}}, "ground_state": {"method": "r²SCAN", "program": "dft", "energy_above_hull_meV_per_atom": 1, "magnetic_order": "ferromagnetic"}, "notes_on_the_results": {"notes": ["Spin–orbit coupling is added to the collinear state by second variation. In r²SCAN the spin moments within atomic spheres are Fe 3.40, Rh 0.68, Ir 0.60 μB.", "The crystal and its order are cubic, so to second order in the coupling no direction is favoured. The fourth-order constant that is left isn't calculated. In a metal it is usually some hundredths of a MJ/m³, but can be much more where an atom has a large orbital moment."]}, "run_times": {"this_property": ["r²SCAN single point with force-theorem magnetic anisotropy (4 atoms, 9×9×9 k-mesh, spin-polarised): 29 s on 4 vCPUs (AMD EPYC)."]}}